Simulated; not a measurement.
{"formula": "Cu2ScInO4", "space_group": "P-3m1", "property": "self-trapping of a carrier as a small polaron", "of": {"carrier": "electron"}, "method": {"name": "r²SCAN supercell at one k-point, searched from several distortions in PBEsol, with the carrier's self-interaction avoided by taking its energy from an orbital of the distorted, neutral cell and its forces from a run with a twentieth of it", "program": "VASP 6.6.1, with our DFT code for the permittivities", "known_error": "In 34 cases in oxides and halides, of which only three were free holes, it agreed with measurement on whether a carrier traps itself."}, "notes": ["A starting distortion around a single atom was calculated for Cu and In, and for no other element.", "Only a few of the crystal's bonds and sites were distorted, so a trap elsewhere isn't ruled out.", "The remaining notes are on the crystal's structure and ground state.", "r²SCAN binds monovalent Cu in oxides too weakly against divalent Cu and the metal, by about 0.1 eV for each Cu atom in our test against measurement. So it makes Cu₂O unstable against CuO and Cu, though the real one is stable.", "r²SCAN puts Cu's and Ag's filled d levels too high, so such a compound's gap is typically 0.8 to 1.5 eV too narrow, and can close."], "structure": {"cell": {"a": 3.26, "c": 11.46}, "sites": [["Cu", "2d", "1/3", "2/3", 0.2455], ["Sc", "1a", 0, 0, 0], ["In", "1b", 0, 0, 0.5], ["O", "2d", "1/3", "2/3", 0.0871], ["O", "2d", "1/3", "2/3", 0.4056]], "relaxed_in": "r²SCAN", "starting_structure": "a calculated one from the Open Quantum Materials Database"}, "values": {"trapping_energy_eV": 0.0}, "ground_state": {"method": "r²SCAN", "program": "our DFT code", "energy_above_hull_meV_per_atom": 19, "magnetic_order": "none"}, "notes_on_the_results": {"notes": ["The supercell has 72 atoms, and its images lie 9.8 Å apart. In that cell, at one mean-value k-point, away from Γ, VASP relaxed three starting distortions with PBEsol, in which none bound the electron, and then the likeliest of them with r²SCAN. In r²SCAN, at that k-point, the undistorted cell's lowest empty orbital is 34% on O, 32% on Cu and 32% on In, counting only what lies within spheres about the atoms, which would miss much of it if it is s-like.", "No self-trapped electron was found. From the likeliest starting structure it spread too far to count as localised in both functionals, even when the forces that it exerts on the atoms were artificially increased. So the trapping energy is given as 0. A large polaron, wider than the cell, isn't ruled out."]}, "run_times": {"this_property": ["Our DFT code, r²SCAN single point (8 atoms, 98 k-points): 5 s on 4 vCPUs (Intel Xeon).", "Our DFT code, r²SCAN DFPT Γ-point phonons, permittivity and Born charges with their ground state (8 atoms, 192 k-points, further k-points of its own for the field's response): 23 s on 16 vCPUs (AMD EPYC).", "pydefect, finite-size charge corrections: 2 s on 4 vCPUs (Intel Xeon)."]}}